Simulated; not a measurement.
{"material": "LaGa₂ on AlP(110)", "family": "metallic compounds on III–V and II–VI semiconductors", "design": {"semiconductor": "AlP", "face": "(110)", "contact": "LaGa2"}, "name": "LaGa₂ on AlP(110)", "semiconductor": "AlP", "semiconductor_face": "(110)", "contact": "LaGa2", "contact_structure": "relaxed from COD 8101139", "contact_space_group": "P6/mmm", "spin": "none, so any magnetic order is left out", "terminating_element": null, "segregated_element": null, "method": "Periodic cells of alternating semiconductor and contact, each with two interfaces and its own orientation of the contact, which takes the strain. The learned potential PET-MAD chose each cell's endings and arrangement. Our DFT code then relaxed all but the semiconductor's middle in r²SCAN (PAW, 480 eV). A barrier joins r²SCAN's Fermi level to the bulk's HSE06 band edges through the electrostatic potential in that middle, with spin–orbit coupling in the valence edge. It and the interface energy are means of the cell's two interfaces. The interface energy is against the bulk semiconductor and the strained contact, whose strain energy is the learned potential's, at the chemical potentials given, which are in the middle of any range that is left free, and against the pure element for any added atoms. That with no reservoir has each cell at the potentials that favour it least, of those that the two crystals allow. A relaxation has settled once its forces are under 0.12 eV/Å and the next step promises under 0.03 eV, or once they are under 0.35 eV/Å and two steps have gained under 0.03 eV.", "check_against_measurements": {"summary": "This method failed its comparison with measurements on such contacts. Against 47 published barriers of cleanly laid contacts on III–V crystals, nearly all pure metals and two on an antimony-covered face, it was 0.30 eV off (root mean square), and 0.19 eV too low on average. The difference between two contacts on one crystal was 0.22 eV off, which is worse than the 0.17 eV of predicting none, though the difference between two semiconductors under one metal did beat that. These compounds, the ordered alloys and interface energies are unchecked. So these values are this method's, and aren't known to be a real contact's.", "properties": {}}, "notes": ["every interface is clean and at 0 K; the search lets the outer 3 to 4 Å of each crystal mix, which for a reactive metal can take up most or all of the contact, as that may be only 11 Å thick", "the search is short and can miss the lowest arrangement, and the barriers have no image lowering or band bending", "the k-mesh is shifted to leave out the zone's centre, so states at a band's very edge aren't sampled; a negative barrier means that the Fermi level lies in the band, and its size is rough", "VASP supplied the band edges' small steps from the k-mesh to the true extrema, and the spin–orbit shift"], "caution": "Some of these results are doubtful; see the notes after them.", "electron_barrier_eV": 0.65, "hole_barrier_eV": 1.6, "hse06_band_gap_eV": 2.26, "interface_energy_J_per_m2": 0.51, "interface_energy_with_no_reservoir_J_per_m2": 1.46, "values_are": "means over the cells", "cells_without_a_result": 0, "barrier_standard_error_eV": 0.14, "barrier_standard_error_is": "from these cells' scatter", "chemical_potentials_against_the_elements_eV": {"Al": -0.75, "P": -0.75, "La": -1.23, "Ga": -0.62}, "cells": [{"contact_face": "(0001)", "contact_strains_percent": [4.0, 1.9], "area_angstrom2": 84.7, "formula": "Al49Ga30La20P55", "electron_barrier_eV": 0.79, "hole_barrier_eV": 1.47, "interface_energy_J_per_m2": 0.41, "rough_electron_barriers_at_the_semiconductors_upper_and_lower_faces_from_the_field_in_its_middle_eV": [0.73, 0.85], "k_mesh": [4, 2, 1], "largest_force_eV_per_angstrom": 0.068, "relaxation_settled": true, "thickest_mixed_layer_angstrom": 0.0, "contact_atoms": 50, "contact_atoms_over_3.6_angstrom_from_the_semiconductors": 37, "structure_from_the_learned_potential": {"lattice_angstrom": [[-7.738, 0.0, 0.0], [-3.869, -10.944, 0.0], [2.262, 0.087, 40.248]], "species": ["Ga", "Ga", "Ga", "Ga", "Ga", "Ga", "Ga", "Ga", "Ga", "Ga", "La", "La", "La", "La", "La", "P", "P", "P", "P", "Al", "P", "P", "P", "P", "Al", "Al", "Al", "Al", "Al", "Al", "Al", "Al", "P", "P", "P", "P", "Al", "P", "Al", "P", "Al", "P", "Al", "P", "Al", "P", "Al", "P", "Al", "P", "Al", "P", "Al", "P", "Al", "P", "Al", "P", "Al", "P", "Al", "P", "Al", "P", "Al", "P", "Al", "P", "Al", "P", "Al", "P", "Al", "P", "Al", "P", "Al", "P", "Al", "P", "Al", "P", "Al", "P", "Al", "P", "Al", "P", "Al", "P", "Al", "P", "P", "P", "P", "P", "Al", "Al", "Al", "Al", "Al", "Al", "P", "Al", "P", "Al", "P", "P", "Al", "P", "P", "Al", "Al", "Al", "P", "P", "P", "P", "P", "La", "La", "La", "La", "La", "Ga", "Ga", "Ga", "Ga", "Ga", "Ga", "Ga", "Ga", "Ga", "Ga", "La", "La", "La", "La", "La", "Ga", "Ga", "Ga", "Ga", "Ga", "Ga", "Ga", "Ga", "Ga", "Ga", "La", "La", "La", "La", "La"], "cartesian_positions_angstrom": [[-8.404, -1.953, -15.419], [-8.377, -6.382, -15.363], [-3.211, -6.38, -15.355], [-3.183, -1.95, -15.406], [-10.997, -10.648, -15.389], [-8.335, -10.65, -15.402], [-7.144, -4.237, -15.05], [-4.452, -4.234, -15.082], [-7.108, -8.504, -14.872], [-4.489, -8.502, -14.895], [-5.792, -1.93, -13.659], [-5.795, -10.653, -12.874], [-5.797, -6.335, -12.852], [-9.663, -8.921, -12.687], [-1.923, -3.655, -12.634], [-3.025, -6.354, -11.725], [-8.566, -6.352, -11.723], [-7.692, -1.328, -11.568], [-3.897, -1.324, -11.569], [-5.793, -2.149, -10.549], [-5.794, -9.427, -9.949], [-9.665, -9.535, -9.756], [-5.796, -4.282, -9.655], [-1.926, -3.83, -9.642], [-3.827, 0.112, -9.636], [-0.025, 0.108, -9.636], [-7.957, -5.396, -9.593], [-3.636, -5.394, -9.596], [-5.797, -8.214, -7.877], [-9.668, -8.244, -7.789], [-5.799, -2.773, -7.651], [-1.928, -2.65, -7.673], [-7.708, -1.333, -7.723], [-3.888, -1.333, -7.725], [-7.745, -6.86, -7.757], [-3.85, -6.858, -7.759], [-7.753, -5.496, -5.81], [-9.67, -9.552, -5.807], [-3.849, -5.496, -5.81], [-5.801, -9.551, -5.868], [-3.877, 0.03, -5.785], [-5.8, -4.149, -5.772], [0.014, 0.031, -5.784], [-1.931, -4.103, -5.804], [-5.804, -2.736, -3.869], [-7.738, -6.84, -3.869], [-1.935, -2.736, -3.869], [-3.869, -6.84, -3.869], [-5.804, -8.208, -3.869], [-3.869, -1.368, -3.869], [-9.673, -8.208, -3.869], [-7.738, -1.368, -3.869], [-3.869, 0.0, -1.935], [-5.804, -4.104, -1.935], [0.0, 0.0, -1.935], [-1.935, -4.104, -1.935], [-3.869, -5.472, -1.935], [-5.804, -9.576, -1.935], [-7.738, -5.472, -1.935], [-9.673, -9.576, -1.935], [-5.804, -8.208, 0.0], [-3.869, -1.368, 0.0], [-9.673, -8.208, 0.0], [-7.738, -1.368, 0.0], [-1.935, -2.736, 0.0], [-3.869, -6.84, 0.0], [-5.804, -2.736, 0.0], [-7.738, -6.84, 0.0], [-3.869, -5.472, 1.935], [-5.804, -9.576, 1.935], [-7.738, -5.472, 1.935], [-9.673, -9.576, 1.935], [0.0, 0.0, 1.935], [-1.935, -4.104, 1.935], [-3.869, 0.0, 1.935], [-5.804, -4.104, 1.935], [-1.935, -2.736, 3.869], [-3.869, -6.84, 3.869], [-5.804, -2.736, 3.869], [-7.738, -6.84, 3.869], [-9.673, -8.208, 3.869], [-7.738, -1.368, 3.869], [-5.804, -8.208, 3.869], [-3.869, -1.368, 3.869], [0.003, 0.007, 5.811], [-1.927, -4.12, 5.78], [-3.877, -0.001, 5.792], [-5.819, -4.107, 5.814], [-7.739, -5.503, 5.834], [-9.671, -9.572, 5.818], [-3.879, -5.463, 5.777], [-5.81, -9.585, 5.811], [-3.892, -6.855, 7.672], [-3.87, -1.37, 7.722], [-7.735, -1.346, 7.777], [-7.744, -6.877, 7.809], [-1.919, -2.72, 7.67], [-5.814, -2.728, 7.738], [-5.797, -8.242, 7.762], [-9.71, -8.222, 7.771], [-3.868, -5.46, 9.55], [-3.906, 0.08, 9.594], [-1.923, -4.142, 9.545], [-7.72, -5.514, 9.76], [-5.803, -4.113, 9.682], [-7.757, -0.083, 9.797], [-5.793, -9.596, 9.737], [-9.729, -9.57, 9.75], [-2.184, -2.712, 11.353], [-3.831, -6.75, 11.448], [-3.974, -1.135, 11.558], [-5.702, -2.7, 11.57], [-5.689, -8.121, 11.606], [-9.685, -8.161, 11.712], [-7.851, -1.581, 11.82], [-7.679, -6.716, 11.838], [-2.665, -3.965, 13.301], [-5.177, -9.323, 13.726], [-4.739, -3.533, 13.807], [-6.659, 0.092, 13.947], [-7.632, -4.201, 14.158], [-2.789, -1.166, 14.248], [-3.663, -6.547, 14.253], [-7.681, -8.21, 14.347], [-0.772, -1.819, 16.36], [-8.583, -10.638, 16.36], [-4.905, -8.594, 16.294], [-4.848, -4.029, 16.326], [-8.792, -6.198, 16.355], [-6.19, -6.271, 16.43], [-10.016, -8.487, 16.542], [-2.218, -3.993, 16.647], [-6.063, -1.835, 16.783], [-6.109, -10.648, 17.098], [-7.376, -4.104, 18.559], [-3.531, -1.948, 18.59], [-11.199, -10.584, 18.591], [-7.452, -8.349, 18.602], [-3.565, -6.247, 18.502], [-6.119, -1.883, 20.718], [-6.106, -10.614, 20.629], [-9.995, -8.41, 20.76], [-6.107, -6.253, 20.776], [-2.241, -4.091, 20.72], [-0.943, -1.884, 20.811], [-8.693, -10.611, 20.806], [-4.813, -8.412, 20.717], [-8.706, -6.248, 20.794], [-4.817, -4.088, 20.733], [-7.393, -4.089, 22.927], [-3.526, -1.877, 22.784], [-11.272, -10.555, 22.896], [-7.39, -8.428, 22.918], [-3.536, -6.26, 22.956]]}, "structure_relaxed_in_r2scan": {"lattice_angstrom": [[-7.738, 0.0, 0.0], [-3.869, -10.944, 0.0], [2.277, 0.05, 40.455]], "species": ["Ga", "Ga", "Ga", "Ga", "Ga", "Ga", "Ga", "Ga", "Ga", "Ga", "La", "La", "La", "La", "La", "P", "P", "P", "P", "Al", "P", "P", "P", "P", "Al", "Al", "Al", "Al", "Al", "Al", "Al", "Al", "P", "P", "P", "P", "Al", "P", "Al", "P", "Al", "P", "Al", "P", "Al", "P", "Al", "P", "Al", "P", "Al", "P", "Al", "P", "Al", "P", "Al", "P", "Al", "P", "Al", "P", "Al", "P", "Al", "P", "Al", "P", "Al", "P", "Al", "P", "Al", "P", "Al", "P", "Al", "P", "Al", "P", "Al", "P", "Al", "P", "Al", "P", "Al", "P", "Al", "P", "Al", "P", "P", "P", "P", "P", "Al", "Al", "Al", "Al", "Al", "Al", "P", "Al", "P", "Al", "P", "P", "Al", "P", "P", "Al", "Al", "Al", "P", "P", "P", "P", "P", "La", "La", "La", "La", "La", "Ga", "Ga", "Ga", "Ga", "Ga", "Ga", "Ga", "Ga", "Ga", "Ga", "La", "La", "La", "La", "La", "Ga", "Ga", "Ga", "Ga", "Ga", "Ga", "Ga", "Ga", "Ga", "Ga", "La", "La", "La", "La", "La"], "cartesian_positions_angstrom": [[-8.401, -1.924, -15.434], [-8.37, -6.34, -15.447], [-3.227, -6.336, -15.395], [-3.16, -1.918, -15.344], [-10.993, -10.61, -15.397], [-8.339, -10.621, -15.487], [-7.144, -4.178, -15.15], [-4.471, -4.17, -15.25], [-7.108, -8.48, -14.969], [-4.508, -8.473, -15.052], [-5.788, -1.861, -13.668], [-5.8, -10.665, -12.927], [-5.803, -6.28, -12.945], [-9.66, -8.83, -12.721], [-1.919, -3.69, -12.684], [-3.038, -6.312, -11.722], [-8.563, -6.31, -11.718], [-7.703, -1.361, -11.579], [-3.891, -1.359, -11.573], [-5.798, -2.196, -10.596], [-5.801, -9.471, -9.95], [-9.671, -9.556, -9.782], [-5.801, -4.28, -9.626], [-1.932, -3.828, -9.644], [-3.838, 0.071, -9.642], [-0.026, 0.069, -9.647], [-7.959, -5.39, -9.58], [-3.643, -5.39, -9.583], [-5.801, -8.238, -7.893], [-9.671, -8.258, -7.812], [-5.802, -2.778, -7.656], [-1.933, -2.654, -7.67], [-7.71, -1.34, -7.714], [-3.893, -1.34, -7.712], [-7.747, -6.875, -7.762], [-3.857, -6.874, -7.764], [-7.753, -5.505, -5.82], [-9.672, -9.55, -5.809], [-3.852, -5.505, -5.821], [-5.802, -9.55, -5.865], [-3.879, 0.029, -5.786], [-5.803, -4.15, -5.768], [0.012, 0.028, -5.788], [-1.934, -4.109, -5.799], [-5.804, -2.736, -3.869], [-7.738, -6.84, -3.869], [-1.935, -2.736, -3.869], [-3.869, -6.84, -3.869], [-5.804, -8.208, -3.869], [-3.869, -1.368, -3.869], [-9.673, -8.208, -3.869], [-7.738, -1.368, -3.869], [-3.869, 0.0, -1.935], [-5.804, -4.104, -1.935], [0.0, 0.0, -1.935], [-1.935, -4.104, -1.935], [-3.869, -5.472, -1.935], [-5.804, -9.576, -1.935], [-7.738, -5.472, -1.935], [-9.673, -9.576, -1.935], [-5.804, -8.208, 0.0], [-3.869, -1.368, 0.0], [-9.673, -8.208, 0.0], [-7.738, -1.368, 0.0], [-1.935, -2.736, 0.0], [-3.869, -6.84, 0.0], [-5.804, -2.736, 0.0], [-7.738, -6.84, 0.0], [-3.869, -5.472, 1.935], [-5.804, -9.576, 1.935], [-7.738, -5.472, 1.935], [-9.673, -9.576, 1.935], [0.0, 0.0, 1.935], [-1.935, -4.104, 1.935], [-3.869, 0.0, 1.935], [-5.804, -4.104, 1.935], [-1.935, -2.736, 3.869], [-3.869, -6.84, 3.869], [-5.804, -2.736, 3.869], [-7.738, -6.84, 3.869], [-9.673, -8.208, 3.869], [-7.738, -1.368, 3.869], [-5.804, -8.208, 3.869], [-3.869, -1.368, 3.869], [0.004, 0.008, 5.811], [-1.926, -4.118, 5.778], [-3.876, 0.003, 5.789], [-5.82, -4.103, 5.81], [-7.737, -5.502, 5.835], [-9.672, -9.568, 5.811], [-3.88, -5.459, 5.776], [-5.808, -9.579, 5.811], [-3.89, -6.846, 7.669], [-3.868, -1.367, 7.711], [-7.732, -1.343, 7.771], [-7.744, -6.873, 7.801], [-1.916, -2.718, 7.671], [-5.814, -2.726, 7.739], [-5.794, -8.235, 7.766], [-9.71, -8.216, 7.764], [-3.871, -5.462, 9.562], [-3.901, 0.093, 9.573], [-1.924, -4.142, 9.54], [-7.73, -5.527, 9.767], [-5.813, -4.122, 9.668], [-7.744, -0.071, 9.789], [-5.785, -9.589, 9.735], [-9.723, -9.557, 9.721], [-2.183, -2.696, 11.33], [-3.798, -6.771, 11.443], [-3.983, -1.126, 11.529], [-5.708, -2.702, 11.536], [-5.666, -8.121, 11.611], [-9.684, -8.217, 11.721], [-7.841, -1.56, 11.771], [-7.67, -6.723, 11.842], [-2.679, -3.915, 13.294], [-5.182, -9.293, 13.759], [-4.775, -3.553, 13.765], [-6.693, 0.062, 13.954], [-7.667, -4.197, 14.179], [-2.817, -1.129, 14.226], [-3.644, -6.488, 14.254], [-7.723, -8.243, 14.325], [-0.76, -1.829, 16.319], [-8.581, -10.626, 16.352], [-4.896, -8.572, 16.279], [-4.862, -4.05, 16.315], [-8.785, -6.208, 16.31], [-6.167, -6.278, 16.59], [-10.004, -8.48, 16.706], [-2.194, -3.999, 16.768], [-6.047, -1.851, 16.896], [-6.074, -10.654, 17.109], [-7.388, -4.096, 18.592], [-3.508, -1.928, 18.632], [-11.194, -10.601, 18.639], [-7.465, -8.372, 18.625], [-3.561, -6.26, 18.541], [-6.096, -1.89, 20.785], [-6.084, -10.609, 20.736], [-9.989, -8.424, 20.832], [-6.093, -6.258, 20.864], [-2.236, -4.074, 20.818], [-0.938, -1.88, 20.923], [-8.697, -10.613, 20.878], [-4.802, -8.42, 20.835], [-8.7, -6.25, 20.829], [-4.806, -4.085, 20.836], [-7.397, -4.076, 23.007], [-3.514, -1.888, 22.91], [-11.259, -10.572, 23.001], [-7.401, -8.435, 23.013], [-3.52, -6.264, 23.048]]}}, {"contact_face": "(10-10)", "contact_strains_percent": [-2.0, -6.6], "area_angstrom2": 105.9, "formula": "Al58Ga35La24P63", "electron_barrier_eV": 0.52, "hole_barrier_eV": 1.74, "interface_energy_J_per_m2": 0.61, "rough_electron_barriers_at_the_semiconductors_upper_and_lower_faces_from_the_field_in_its_middle_eV": [0.42, 0.62], "k_mesh": [4, 2, 1], "largest_force_eV_per_angstrom": 0.074, "relaxation_settled": true, "thickest_mixed_layer_angstrom": 1.7, "contact_atoms": 59, "contact_atoms_over_3.6_angstrom_from_the_semiconductors": 32, "structure_from_the_learned_potential": {"lattice_angstrom": [[-7.738, 5.472, 0.0], [-3.869, -10.944, 0.0], [-1.716, 7.433, 36.454]], "species": ["Ga", "Ga", "Ga", "Ga", "Ga", "Ga", "Ga", "Ga", "Ga", "Ga", "Ga", "Ga", "La", "La", "La", "La", "La", "La", "P", "P", "P", "Al", "P", "P", "P", "Al", "P", "P", "P", "Al", "Al", "Al", "Al", "Al", "Al", "Al", "P", "Al", "Al", "P", "P", "P", "P", "Al", "P", "Al", "P", "Al", "P", "Al", "P", "Al", "P", "Al", "P", "Al", "P", "Al", "P", "Al", "P", "Al", "P", "Al", "P", "Al", "P", "Al", "P", "Al", "P", "Al", "P", "Al", "P", "Al", "P", "Al", "P", "Al", "P", "Al", "P", "Al", "P", "Al", "P", "Al", "P", "Al", "P", "Al", "P", "Al", "P", "Al", "P", "Al", "P", "Al", "P", "Al", "P", "Al", "P", "Al", "P", "Al", "P", "Al", "P", "Al", "P", "P", "P", "P", "P", "Al", "Al", "P", "Al", "Al", "Al", "Al", "Al", "Al", "Al", "P", "Al", "P", "P", "P", "P", "Al", "Al", "P", "P", "P", "La", "La", "La", "La", "La", "La", "Ga", "Ga", "Ga", "P", "Ga", "Ga", "Ga", "Ga", "Ga", "Ga", "Ga", "Ga", "La", "La", "La", "La", "La", "La", "Ga", "Ga", "Ga", "Ga", "Ga", "Ga", "Ga", "Ga", "Ga", "Ga", "Ga", "Ga", "La", "La", "La", "La", "La", "La"], "cartesian_positions_angstrom": [[-5.245, -4.957, -15.146], [-3.36, 0.574, -15.1], [-3.255, -8.679, -15.054], [-7.299, -1.263, -15.029], [-1.385, -3.194, -14.984], [-9.129, -6.788, -14.878], [-4.027, -6.677, -13.942], [-2.458, -1.29, -13.922], [-6.146, -3.069, -13.929], [-4.157, 2.354, -13.653], [-8.296, 0.442, -13.596], [-10.113, -5.029, -13.507], [-5.339, -0.338, -12.548], [-6.902, -5.758, -12.564], [-5.172, -9.541, -12.524], [-3.411, -3.921, -12.477], [-9.143, -2.267, -12.337], [-7.562, 3.087, -12.027], [-4.221, -6.843, -11.626], [-2.614, -1.219, -11.589], [-6.308, -2.885, -11.484], [-4.031, 2.382, -11.038], [-9.101, -6.546, -11.014], [-1.851, -4.182, -9.848], [-5.718, 1.128, -9.81], [-11.322, -5.336, -9.863], [-9.695, -3.631, -9.671], [-5.887, -4.199, -9.723], [-2.036, 1.56, -9.67], [-7.74, -0.185, -9.783], [-3.824, -5.543, -9.666], [-3.609, -0.162, -9.607], [-8.067, -5.264, -9.364], [-1.866, -2.846, -7.84], [-5.799, 2.677, -7.833], [-5.83, -2.768, -7.748], [-7.722, 4.102, -7.918], [-5.838, -8.135, -7.694], [-9.703, -2.608, -7.629], [-3.824, -1.518, -7.731], [-3.921, -6.754, -7.664], [-7.695, -1.349, -7.722], [-7.796, -6.819, -7.637], [-3.857, -0.031, -5.821], [-5.828, -4.098, -5.802], [-7.778, -5.444, -5.735], [-5.778, 1.372, -5.843], [-7.743, 5.424, -5.859], [-1.89, -4.097, -5.822], [-3.866, -5.404, -5.744], [-1.93, 1.349, -5.829], [-7.696, 0.012, -5.782], [-9.71, -4.095, -5.796], [-5.804, -8.208, -3.869], [-3.869, -1.368, -3.869], [-5.804, -2.736, -3.869], [-7.738, -6.84, -3.869], [-9.673, -2.736, -3.869], [-7.738, 4.104, -3.869], [-1.935, -2.736, -3.869], [-3.869, -6.84, -3.869], [-5.804, 2.736, -3.869], [-7.738, -1.368, -3.869], [-3.869, -5.472, -1.935], [-1.935, 1.368, -1.935], [-3.869, 0.0, -1.935], [-5.804, -4.104, -1.935], [-7.738, 0.0, -1.935], [-9.673, -4.104, -1.935], [-7.738, 5.472, -1.935], [-1.935, -4.104, -1.935], [-7.738, -5.472, -1.935], [-5.804, 1.368, -1.935], [-1.935, -2.736, 0.0], [-3.869, -6.84, 0.0], [-5.804, -8.208, 0.0], [-3.869, -1.368, 0.0], [-5.804, 2.736, 0.0], [-7.738, -1.368, 0.0], [-9.673, -2.736, 0.0], [-7.738, 4.104, 0.0], [-5.804, -2.736, 0.0], [-7.738, -6.84, 0.0], [-7.738, 5.472, 1.935], [-1.935, -4.104, 1.935], [-3.869, -5.472, 1.935], [-1.935, 1.368, 1.935], [-7.738, -5.472, 1.935], [-5.804, 1.368, 1.935], [-7.738, 0.0, 1.935], [-9.673, -4.104, 1.935], [-3.869, 0.0, 1.935], [-5.804, -4.104, 1.935], [-9.673, -2.736, 3.869], [-7.738, 4.104, 3.869], [-1.935, -2.736, 3.869], [-3.869, -6.84, 3.869], [-5.804, -2.736, 3.869], [-7.738, -6.84, 3.869], [-5.804, 2.736, 3.869], [-7.738, -1.368, 3.869], [-5.804, -8.208, 3.869], [-3.869, -1.368, 3.869], [-7.766, 0.023, 5.747], [-9.661, -4.126, 5.792], [-7.742, 5.521, 5.742], [-1.963, -4.102, 5.822], [-3.86, 0.03, 5.79], [-5.803, -4.148, 5.782], [-7.73, -5.521, 5.83], [-5.815, 1.364, 5.804], [-3.878, -5.521, 5.847], [-1.927, 1.415, 5.865], [-7.786, -1.456, 7.583], [-7.694, 4.189, 7.663], [-3.887, -1.364, 7.719], [-7.743, -6.91, 7.811], [-1.868, -2.645, 7.687], [-5.806, -2.744, 7.664], [-3.861, -6.833, 7.901], [-9.725, -2.798, 7.728], [-5.85, 2.722, 7.733], [-5.8, -8.288, 7.916], [-7.928, -0.19, 9.514], [-7.635, -5.42, 9.64], [-3.708, -5.114, 9.63], [-4.012, -0.097, 9.691], [-5.791, -3.989, 9.617], [-7.837, 5.245, 9.765], [-5.97, 1.301, 9.68], [-9.755, -4.157, 9.756], [-1.695, -3.774, 9.732], [-2.018, 1.218, 9.93], [-7.223, 2.848, 11.002], [-9.026, -2.327, 11.146], [-7.242, -6.688, 11.629], [-4.86, -1.279, 11.643], [-2.909, -5.922, 11.73], [-4.631, -8.03, 12.23], [-4.134, 1.573, 12.506], [-5.943, -3.893, 12.516], [-2.183, -2.075, 12.55], [-7.753, -0.144, 12.659], [-9.831, -5.6, 12.608], [-6.953, 2.597, 13.63], [-8.887, -2.918, 13.695], [-3.2, -5.03, 13.873], [-1.293, 0.519, 13.855], [-6.88, -6.561, 13.937], [-5.026, -1.161, 13.971], [-3.944, -3.011, 15.066], [-5.92, 0.795, 15.085], [-7.964, -4.744, 15.09], [-7.926, 4.286, 15.084], [-6.122, -8.565, 15.092], [-9.75, -1.187, 15.156], [-8.883, 1.547, 16.317], [-10.865, -3.89, 16.276], [-6.941, -2.075, 16.335], [-3.072, -0.298, 16.363], [-5.052, 3.442, 16.335], [-5.015, -5.763, 16.373], [-4.081, -3.06, 17.618], [-6.008, -8.472, 17.603], [-9.889, -1.188, 17.64], [-6.003, 0.649, 17.586], [-7.985, 4.297, 17.599], [-7.932, -4.794, 17.603], [-3.057, -4.83, 18.965], [-1.154, 0.664, 18.892], [-8.858, -2.967, 18.885], [-5.011, -1.181, 18.874], [-6.921, 2.503, 18.836], [-6.973, -6.629, 18.895], [-7.91, -0.256, 20.157], [-9.872, -5.695, 20.093], [-5.965, -3.922, 20.219], [-2.131, -2.118, 20.193], [-4.035, 1.568, 20.1], [-4.064, -7.535, 20.221]]}, "structure_relaxed_in_r2scan": {"lattice_angstrom": [[-7.738, 5.472, 0.0], [-3.869, -10.944, 0.0], [-1.748, 7.464, 36.457]], "species": ["Ga", "Ga", "Ga", "Ga", "Ga", "Ga", "Ga", "Ga", "Ga", "Ga", "Ga", "Ga", "La", "La", "La", "La", "La", "La", "P", "P", "P", "Al", "P", "P", "P", "Al", "P", "P", "P", "Al", "Al", "Al", "Al", "Al", "Al", "Al", "P", "Al", "Al", "P", "P", "P", "P", "Al", "P", "Al", "P", "Al", "P", "Al", "P", "Al", "P", "Al", "P", "Al", "P", "Al", "P", "Al", "P", "Al", "P", "Al", "P", "Al", "P", "Al", "P", "Al", "P", "Al", "P", "Al", "P", "Al", "P", "Al", "P", "Al", "P", "Al", "P", "Al", "P", "Al", "P", "Al", "P", "Al", "P", "Al", "P", "Al", "P", "Al", "P", "Al", "P", "Al", "P", "Al", "P", "Al", "P", "Al", "P", "Al", "P", "Al", "P", "Al", "P", "P", "P", "P", "P", "Al", "Al", "P", "Al", "Al", "Al", "Al", "Al", "Al", "Al", "P", "Al", "P", "P", "P", "P", "Al", "Al", "P", "P", "P", "La", "La", "La", "La", "La", "La", "Ga", "Ga", "Ga", "P", "Ga", "Ga", "Ga", "Ga", "Ga", "Ga", "Ga", "Ga", "La", "La", "La", "La", "La", "La", "Ga", "Ga", "Ga", "Ga", "Ga", "Ga", "Ga", "Ga", "Ga", "Ga", "Ga", "Ga", "La", "La", "La", "La", "La", "La"], "cartesian_positions_angstrom": [[-5.286, -4.998, -15.149], [-3.315, 0.573, -15.096], [-3.277, -8.68, -15.069], [-7.251, -1.274, -15.038], [-1.391, -3.19, -15.027], [-9.049, -6.776, -14.995], [-3.964, -6.646, -13.945], [-2.504, -1.329, -13.907], [-6.054, -3.064, -13.941], [-4.216, 2.325, -13.661], [-8.279, 0.459, -13.664], [-10.07, -5.035, -13.63], [-5.367, -0.365, -12.497], [-6.953, -5.806, -12.566], [-5.172, -9.529, -12.542], [-3.384, -3.936, -12.44], [-9.098, -2.273, -12.314], [-7.546, 3.085, -11.992], [-4.23, -6.845, -11.633], [-2.583, -1.192, -11.574], [-6.262, -2.982, -11.519], [-4.091, 2.376, -11.027], [-9.129, -6.54, -10.966], [-1.857, -4.191, -9.81], [-5.698, 1.096, -9.766], [-11.415, -5.334, -9.834], [-9.735, -3.656, -9.666], [-5.872, -4.246, -9.723], [-2.065, 1.581, -9.672], [-7.777, -0.264, -9.922], [-3.798, -5.58, -9.651], [-3.59, -0.17, -9.586], [-8.068, -5.24, -9.358], [-1.869, -2.853, -7.838], [-5.805, 2.677, -7.84], [-5.844, -2.766, -7.768], [-7.73, 4.104, -7.901], [-5.848, -8.128, -7.694], [-9.69, -2.608, -7.642], [-3.828, -1.524, -7.717], [-3.921, -6.773, -7.65], [-7.696, -1.332, -7.761], [-7.806, -6.813, -7.633], [-3.863, -0.028, -5.833], [-5.83, -4.094, -5.805], [-7.778, -5.439, -5.743], [-5.786, 1.372, -5.839], [-7.74, 5.425, -5.871], [-1.891, -4.102, -5.81], [-3.868, -5.404, -5.756], [-1.932, 1.35, -5.822], [-7.701, -0.003, -5.811], [-9.71, -4.089, -5.792], [-5.804, -8.208, -3.869], [-3.869, -1.368, -3.869], [-5.804, -2.736, -3.869], [-7.738, -6.84, -3.869], [-9.673, -2.736, -3.869], [-7.738, 4.104, -3.869], [-1.935, -2.736, -3.869], [-3.869, -6.84, -3.869], [-5.804, 2.736, -3.869], [-7.738, -1.368, -3.869], [-3.869, -5.472, -1.935], [-1.935, 1.368, -1.935], [-3.869, 0.0, -1.935], [-5.804, -4.104, -1.935], [-7.738, 0.0, -1.935], [-9.673, -4.104, -1.935], [-7.738, 5.472, -1.935], [-1.935, -4.104, -1.935], [-7.738, -5.472, -1.935], [-5.804, 1.368, -1.935], [-1.935, -2.736, 0.0], [-3.869, -6.84, 0.0], [-5.804, -8.208, 0.0], [-3.869, -1.368, 0.0], [-5.804, 2.736, 0.0], [-7.738, -1.368, 0.0], [-9.673, -2.736, 0.0], [-7.738, 4.104, 0.0], [-5.804, -2.736, 0.0], [-7.738, -6.84, 0.0], [-7.738, 5.472, 1.935], [-1.935, -4.104, 1.935], [-3.869, -5.472, 1.935], [-1.935, 1.368, 1.935], [-7.738, -5.472, 1.935], [-5.804, 1.368, 1.935], [-7.738, 0.0, 1.935], [-9.673, -4.104, 1.935], [-3.869, 0.0, 1.935], [-5.804, -4.104, 1.935], [-9.673, -2.736, 3.869], [-7.738, 4.104, 3.869], [-1.935, -2.736, 3.869], [-3.869, -6.84, 3.869], [-5.804, -2.736, 3.869], [-7.738, -6.84, 3.869], [-5.804, 2.736, 3.869], [-7.738, -1.368, 3.869], [-5.804, -8.208, 3.869], [-3.869, -1.368, 3.869], [-7.76, 0.028, 5.756], [-9.656, -4.122, 5.794], [-7.741, 5.525, 5.753], [-1.96, -4.096, 5.824], [-3.849, 0.026, 5.802], [-5.8, -4.141, 5.781], [-7.727, -5.521, 5.84], [-5.806, 1.365, 5.806], [-3.875, -5.518, 5.853], [-1.926, 1.423, 5.871], [-7.773, -1.441, 7.587], [-7.694, 4.176, 7.659], [-3.864, -1.358, 7.726], [-7.748, -6.908, 7.81], [-1.858, -2.666, 7.722], [-5.791, -2.728, 7.668], [-3.858, -6.832, 7.888], [-9.712, -2.785, 7.732], [-5.849, 2.716, 7.749], [-5.8, -8.283, 7.943], [-7.918, -0.171, 9.512], [-7.622, -5.43, 9.647], [-3.704, -5.123, 9.624], [-3.998, -0.085, 9.699], [-5.777, -4.011, 9.581], [-7.783, 5.279, 9.737], [-5.969, 1.316, 9.705], [-9.709, -4.122, 9.754], [-1.713, -3.786, 9.768], [-1.988, 1.22, 9.942], [-7.033, 2.941, 11.094], [-9.123, -2.272, 11.176], [-7.286, -6.644, 11.651], [-4.864, -1.243, 11.632], [-2.983, -5.929, 11.737], [-4.682, -7.994, 12.26], [-4.121, 1.595, 12.535], [-5.917, -3.883, 12.48], [-2.153, -1.951, 12.571], [-7.765, -0.055, 12.617], [-9.863, -5.522, 12.651], [-6.867, 2.657, 13.661], [-8.788, -2.851, 13.683], [-2.956, -4.793, 13.83], [-1.231, 0.613, 13.954], [-6.822, -6.469, 13.953], [-5.102, -1.164, 13.963], [-4.006, -2.982, 15.105], [-5.975, 0.795, 15.103], [-8.098, -4.763, 15.114], [-7.924, 4.311, 15.132], [-6.235, -8.542, 15.149], [-9.868, -1.196, 15.124], [-8.891, 1.58, 16.312], [-10.906, -3.87, 16.314], [-6.987, -2.028, 16.317], [-3.079, -0.282, 16.392], [-5.064, 3.472, 16.375], [-5.016, -5.723, 16.369], [-4.115, -3.009, 17.626], [-5.972, -8.416, 17.622], [-9.834, -1.132, 17.611], [-6.005, 0.676, 17.583], [-7.977, 4.323, 17.625], [-7.892, -4.741, 17.606], [-3.092, -4.811, 18.915], [-1.175, 0.675, 18.906], [-8.938, -2.972, 18.882], [-5.057, -1.146, 18.882], [-6.952, 2.511, 18.841], [-6.97, -6.593, 18.884], [-7.937, -0.244, 20.138], [-9.883, -5.686, 20.09], [-5.986, -3.897, 20.204], [-2.153, -2.072, 20.156], [-4.057, 1.585, 20.053], [-4.098, -7.521, 20.201]]}}], "notes_on_the_results": {"notes": ["in cells 1 and 2 the two interfaces together are rich in the semiconductor's anions, as the search could choose among a face's endings and add atoms; a real contact with fewer to draw on could have another barrier", "in 1 of its 2 cells the two crystals have mixed, so the interface isn't abrupt: the barrier there is that of the mixed layer found, and not of the contact's own crystal and face, and the interface energy includes the heat of that reaction, as far as this thin cell and short search let it go", "the search could add or remove atoms at the chemical potentials given, as if from a reservoir, and the interface energy includes what that gained; had the two crystals been their only source, with pure elements left over, the same cells would give 1.46 J/m², or less if those elements reacted in turn"]}, "run_times": ["structure search with the learned potential PET-MAD, 2 runs (154 to 180 atoms): 724 to 737 s each on 16 vCPUs (AMD EPYC).", "r²SCAN relaxation in our DFT code, 2 runs (154 to 180 atoms): 220 to 380 s each on 16 vCPUs (AMD EPYC).", "r²SCAN single point in our DFT code (154 atoms): 345 s on 16 vCPUs (AMD EPYC).", "r²SCAN single point in our DFT code (180 atoms): 103 s on 16 vCPUs (AMD EPYC)."]}